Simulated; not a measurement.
{"formula": "RbPtO2", "space_group": "Cmcm", "property": "refractive index and optical absorption", "method": {"name": "r²SCAN by independent particles, moved to HSE06's gap, without excitons, local fields, phonons or spin–orbit coupling", "program": "dft", "known_error": "We have no test on magnets, and in our tests on 54 other crystals with direct gaps over 1.2 eV, it missed the refractive index measured below the gap by 3% on average."}, "notes": ["Spin–orbit coupling, which is left out, may change the gap and this spectrum.", "The onsets share the error of HSE06's gap. We have no test on such magnets, and in our tests on 44 magnetic insulators of 3d metals HSE06 missed the measured gap by 0.7 eV on average.", "The remaining notes are on the crystal's structure and ground state.", "r²SCAN can choose the wrong magnetic order, or give one to a crystal that really has none."], "caution": "Some of these results are doubtful; see the notes after them.", "values": {"refractive_index_at_long_wavelengths": 2.42, "electronic_permittivity": 6.61, "refractive_index_at_589_nm": 1.7, "refractive_index_at_589_nm_by_polarisation": {"along a": 1.68, "along b": 2.02, "along c": 1.37}, "birefringence_at_long_wavelengths": 1.969, "birefringence_at_589_nm": 0.653, "abbe_number": null, "onset_of_direct_absorption_at_1_per_μm_eV": 1.67, "onset_above_band_gap_eV": 0.01, "onset_of_direct_absorption_at_10_per_μm_eV": 1.67, "direct_absorption_at_589_nm_per_μm": 35, "efficiency_of_an_ideal_solar_cell_0.5_μm_thick_by_direct_absorption_percent": 29.3}, "structure": {"cell": {"a": 4.854, "b": 11.909, "c": 6.059}, "sites": [["Rb", "4c", 0, 0.1949, 0.25], ["Pt", "4c", 0, 0.4973, 0.25], ["O", "8f", 0, 0.3944, 0.5052]], "relaxed_in": "r²SCAN", "starting_structure": "a calculated one from the Alexandria database"}, "ground_state": {"method": "r²SCAN", "program": "dft", "energy_above_hull_meV_per_atom": 10, "magnetic_order": "antiferromagnetic"}, "notes_on_the_results": {"notes": ["Every transition is moved up by 1.04 eV, which makes the least direct gap 1.67 eV, as in HSE06. That is also its band gap, to within 0.02 eV.", "The transition across r²SCAN's least direct gap is weak: its Kane energy 2|p|²/m is 0.02 eV, as a mean over polarisations (0.00 along a, 0.00 along b and 0.06 along c). No transition at that point up to 3.0 eV higher has a mean Kane energy of 1 eV. But absorption is strong just above that gap, so the transition across the least direct gap doesn't describe the edge.", "Some polarisation reaches 1 per μm at 1.67 eV, and each has done so by 1.96 eV. But they don't all reach it at once until 4.90 eV. By axis, it is first reached at 1.70 eV along a, 1.68 eV along b and 1.67 eV along c.", "Up to 9 eV, the mean ε₂, smoothed by 0.1 eV, has peaks of 26 at 1.8 eV, 1.7 at 5.1 eV, 5.6 at 7.0 eV and 3.7 at 8.5 eV.", "Light of 589 nm lies above the direct gap, so the index there is the real part of a complex one, which we haven't tested and which can change fast with the wavelength. The mean index doesn't rise from 656 nm to 486, where it is 2.12 and 1.36, so it has no Abbe number.", "The mean indices, the absorption, its onsets and the efficiency are from n and k averaged over the three principal polarisations, whose permittivities are the eigenvalues of the complex tensor. The electronic permittivity is the mean of those eigenvalues in the static limit, and so needn't be the mean index squared. At 589 nm the three polarisations have indices of 1.39, 1.68 and 2.02, and coefficients 4πk/λ of 103, 0.46 and 1.5 per μm. The calculated state has less symmetry than the space group, so the principal polarisations aren't those that the space group singles out, and this spectrum is that of one domain. The onsets that are given for single polarisations are for linear ones, which needn't be these. Where the polarisations differ much, a real film or powder can be far from their mean, depending on its grains' size and orientation. For the first polarisation, ε₁ is negative, and a flat face would reflect 81% of the light, so the coefficient says how fast light dies away inside the crystal, and not how much of a beam is absorbed. Strong transitions at lower photon energies push at least one polarisation's ε₁ near or below zero there. Local fields and those transitions' lifetimes would move and weaken that resonance, so the values at this wavelength are only rough.", "Sunlight (AM1.5G) offers 23.9 mA/cm² above the band gap of 1.66 eV, of which a film 500 nm thick on a mirror, with no reflection at its front, absorbs 23.4. With only the radiative loss of a perfect absorber with that gap, a film's efficiency would be 29.3%. That is as uncertain as the absorption near the edge.", "The shift exceeds the gap that it corrects, so the strength of the absorption near the edge is uncertain. Where that absorption is strong, the index is uncertain too, even at long wavelengths. In a magnet one shift for all transitions is crude, and those within an ion's own shell, which colour many such crystals, are missing. Its magnetic order, with its orbitals, has less symmetry than the given structure, and so adds to any difference between polarisations. Domains, or warmth, would average that part out. If p, d or f levels of Pt form a band edge, spin–orbit coupling mixes them, which can brighten a weak or forbidden transition, though not one that parity forbids, and can shrink the spread between polarisations.", "The order of its spins splits polarisations that the given structure makes alike, so the spread of the onsets is unsure, and the birefringence may owe something to that order.", "The remaining notes are on the crystal's structure and ground state.", "In its magnetic order, a distortion strains the crystal by up to 0.7% and shifts atoms by up to 0.01 Å, which is averaged out in the structure that is given.", "Where a spin is spread over several atoms, as here, the gap in r²SCAN was typically about half of HSE06's in our tests."]}, "run_times": {"this_property": ["HSE06 single point with band energies (16 atoms, 36 k-points, bands at 10 k-points, spin-polarised): 57 s on 16 vCPUs (AMD EPYC).", "r²SCAN single point with independent-particle optics (16 atoms, 144 k-points, 164 bands, k·p interpolation between the k-points, spin-polarised): 70 s on 16 vCPUs (AMD EPYC).", "r²SCAN single point with independent-particle optics (16 atoms, 144 k-points, 1 k-point for the optics, 44 empty bands, spin-polarised): 46 s on 16 vCPUs (AMD EPYC).", "Together these used 46 vCPU-minutes."]}}